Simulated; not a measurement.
{"material": "amorphous Zn₄₆In₃₅Ga₁₉ oxide", "nominal_atomic_percent": {"Ga": 8.37, "In": 15.42, "O": 55.95, "Zn": 20.26}, "how_its_cells_were_made": "The learned potential PET-MAD-S 1.6 cooled 6 melts of about 101 atoms (starting temperature 3000 to 3800 K) at 66 to 250 K/ps, with its pressure corrected to DFT's, to 45% of their starting temperature, and then to 300 K in a few ps. VASP, in r²SCAN+rVV10 without spin, then relaxed each glass's atoms and volume at 0 K. Springs kept the hot anions from pairing. So fast a quench leaves more disorder than a real glass has, and the composition may really crystallise or unmix.", "cell": "Number 1 of 6. One cell's values scatter about the glass's.", "atoms_in_the_cell": {"Ga": 8, "In": 16, "O": 56, "Zn": 20}, "structure": {"method": "A learned potential's quench, last relaxed in r²SCAN+rVV10 by our DFT code.", "cubic_cell_side_angstrom": 10.762, "positions_angstrom": {"Ga": [[3.14, 9.61, 2.28], [7.54, 0.55, 2.58], [10.41, 1.47, 6.06], [1.49, 8.63, 7.87], [9.55, 9.2, 7.74], [3.76, 6.36, 2.1], [3.73, 9.09, 9.74], [6.03, 6.34, 4.83]], "In": [[4.47, 0.41, 7.53], [5.21, 3.59, 7.37], [6.02, 0.95, 0.06], [7.77, 3.72, 9.32], [6.3, 6.49, 10.39], [7.04, 4.19, 2.52], [6.39, 8.61, 2.37], [9.04, 7.11, 4.71], [9.72, 2.08, 1.29], [4.67, 1.14, 4.29], [7.39, 2.25, 5.25], [1.54, 1.78, 3.38], [4.0, 4.2, 4.01], [0.98, 7.66, 0.09], [9.22, 4.53, 6.44], [3.27, 6.48, 6.17]], "O": [[0.32, 0.7, 2.05], [7.51, 3.42, 6.98], [4.48, 2.3, 0.33], [4.99, 4.91, 5.68], [2.99, 4.95, 7.53], [0.59, 2.44, 7.38], [6.31, 10.1, 7.12], [8.36, 9.92, 8.97], [9.57, 4.73, 8.44], [2.41, 7.57, 9.28], [6.68, 1.96, 9.08], [1.7, 9.1, 3.34], [10.51, 5.62, 5.21], [10.26, 6.19, 0.2], [5.89, 10.59, 1.9], [2.75, 10.01, 8.33], [8.72, 0.76, 6.36], [1.89, 4.22, 10.13], [1.94, 8.07, 6.19], [3.94, 10.29, 5.51], [2.93, 6.18, 4.12], [1.24, 1.52, 10.07], [3.27, 0.63, 2.83], [8.12, 0.56, 0.72], [10.23, 7.62, 3.1], [9.58, 2.92, 5.07], [6.72, 0.45, 4.35], [10.54, 9.27, 0.59], [7.69, 7.16, 8.87], [0.47, 3.43, 2.4], [5.15, 7.96, 9.43], [8.62, 5.4, 3.06], [2.78, 2.73, 4.86], [3.52, 2.27, 8.08], [8.92, 8.61, 6.14], [0.3, 10.21, 7.4], [4.33, 5.95, 0.25], [8.65, 9.93, 3.16], [7.63, 5.93, 5.77], [0.79, 0.6, 4.94], [4.33, 8.18, 2.32], [5.2, 7.35, 6.31], [5.76, 2.97, 3.7], [2.62, 9.49, 0.49], [1.91, 6.58, 1.64], [5.39, 1.88, 6.2], [7.61, 7.82, 0.9], [6.82, 4.53, 0.47], [8.17, 2.35, 2.71], [9.45, 2.99, 10.31], [6.77, 8.09, 4.32], [6.04, 4.98, 8.69], [5.58, 5.8, 3.06], [3.38, 4.38, 2.07], [4.99, 10.51, 9.53], [10.63, 7.94, 8.6]], "Zn": [[2.01, 9.8, 5.19], [10.53, 9.59, 2.7], [1.32, 7.12, 3.54], [9.47, 6.49, 9.23], [1.53, 4.63, 1.25], [3.02, 5.67, 9.39], [8.69, 9.54, 0.12], [5.55, 9.14, 5.62], [6.58, 9.0, 8.7], [1.32, 0.76, 8.34], [0.24, 3.5, 9.29], [2.3, 3.21, 6.77], [7.59, 0.74, 7.94], [2.95, 2.46, 10.0], [8.19, 10.02, 5.09], [4.75, 4.09, 0.61], [10.2, 4.35, 3.73], [9.17, 6.69, 1.67], [6.62, 6.42, 7.44], [1.08, 10.75, 0.37]]}}, "density": {"method": "The volume that VASP's r²SCAN+rVV10 gave after the learned potential's quench.", "known_error": "It was 4% from the measured density (root mean square) in 45 oxide glasses and dense films.", "g_per_cm3": 6.13}, "thermal_conductivity": {"method": "Calculated by the harmonic theory of Allen and Feldman, in r²SCAN+rVV10 without spin, by our plane-wave PAW DFT code. That relaxed the cell's atoms again at its volume, to 0.003 eV/Å, and found its force constants by perturbation theory, at 500 eV and Γ. They were interpolated to 4×4×4 wavevectors, with the long-ranged forces of the Born charges. A mode's diffusivity sums its couplings to the others by the heat flux, and we gave that sum's delta function a Gaussian's standard deviation of 0.97 meV, which is four spacings of the lower half of the modes. The modes have Bose–Einstein statistics, and the structure is frozen at every temperature. Anharmonicity, the long free paths of sound waves, any electrons' heat and a film's interfaces are left out.", "known_error": "It usually reads low, and it failed its check on films. For about 55 bulk oxide glasses at room temperature, it gave a median 0.8 of the measured value, and 0.65 to 1.1 for eight in ten. About a quarter of those were measured as diffusivities, which we multiplied by our own heat capacities. For 19 oxide and nitride films the median was 0.8 too, but that range was 0.5 to 1.6, and it predicted the changes between one laboratory's films no better than assuming none. In–Zn and In–Ga–Zn oxides read 0.45 to 0.75, and no oxide of Hf or Zr could be checked. Other temperatures are nearly unchecked, and the cold values can be much lower still, as Si₃N₄'s was at 100 K.", "at_300_k_w_per_m_k": 0.775, "along_x_y_and_z_at_300_k_w_per_m_k": [0.76, 0.801, 0.764], "by_temperature_w_per_m_k": {"100 K": 0.449, "150 K": 0.58, "200 K": 0.671, "250 K": 0.733, "300 K": 0.775, "400 K": 0.826, "500 K": 0.854, "600 K": 0.87}}, "dielectric_response": {"method": "Perturbation theory in r²SCAN+rVV10 by our DFT code, on a shifted 2×2×2 mesh, with the ions' part from the harmonic modes at Γ. One soft mode can dominate that part in a cell.", "known_error": "These weren't themselves checked against measurements. In 356 oxide cells both constants were a median 2% above those of a method in VASP, whose static constant erred by about 25% against measured oxides. That one was 1.6 to 1.8 times too high for five of nine films with much La or Zr, and only 0.4 to 0.6 of the four highest measured constants, those of Nb₂O₅, SrTa₂O₆, LaLuO₃ and a bismuth borate.", "electronic_dielectric_constant": 4.31, "static_dielectric_constant": 14.2, "mean_born_charges_e": {"Ga": 2.98, "In": 3.18, "O": -2.1, "Zn": 2.14}}, "notes_on_the_results": {"remarks": ["1 of the 6 melts showed Bragg peaks at first, and ended amorphous only when cooled again, faster."]}, "run_times": ["r²SCAN+rVV10 relaxation, perturbation theory with a field and Allen–Feldman sums in our DFT code (100 atoms): 655 s on 16 vCPUs (AMD EPYC)."]}